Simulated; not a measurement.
{"formula": "BaFeSi4O10", "space_group": "P4/ncc", "property": "orbital make-up of the electronic states", "method": {"name": "r²SCAN+U (U = 2.5 eV on Fe), with Löwdin's projections of the states", "program": "our DFT code", "known_error": "In our tests on eleven compounds of Cr to Ni, VASP's U, which acts on other orbitals than our DFT code's, gave the d states 1 to 9 points more of the valence edge, in one made the lowest empty state another band's, and moved the d states' centre up by up to 0.4 eV and the anion's p down by up to 0.6 in the five where those were compared, while another choice of orbitals often changes a share by 10 to 60% of itself."}, "notes": ["Our DFT code projects the states on free atoms' orbitals, made orthogonal by Löwdin's method, and our own script averages over energy, so counts and shares are approximate.", "A shell's centre is the mean energy of the middle 80% of its filled states, over all its element's atoms, and its marks are the means around their 10% and 90% points. Its count includes its share of the bonds, so a formally empty shell has one too.", "What a shell has below the lowest energy that is counted, as in the 2s bands of N, O and F, is left out, so its count can be short.", "Energies are from the valence-band top, and states are counted down to −12 eV, or −17 for Ba 5p. A shell may have gaps between its marks, so its centre is a mean and needn't be a level. Weight in a distant band can pull a mark far out, and the centre too.", "The U lowers the filled states of the shell that it acts on and raises the empty ones, so these figures depend on its size.", "The shares of the highest filled and the lowest empty state are means over any states that are degenerate with them. Those within 0.3 eV can differ, since a flatter band nearby can outweigh that state.", "The rest of the states lies in shells that aren't named, such as most elements' outer s, or in no orbital, as between the atoms. At the lowest empty state it is so large that the named shells are a poor description. Most metals' empty p shells aren't projected on, so their neighbours' counts and shares take in part of that weight.", "The empty d shell of Ba is projected on for the shares, and not for the counts.", "The d shell of Ba is wide enough to take in part of the neighbours' states, so its weight in the filled states can be too high.", "These states are calculated without spin–orbit coupling, which would split Ba 5p.", "The remaining notes are on the crystal's structure and ground state.", "In our tests on oxides, the gap in r²SCAN with a U missed measured ones by 0.5 eV on average, and was about as often too wide as too narrow.", "r²SCAN+U can choose the wrong magnetic order, or give one to a crystal that really has none."], "caution": "The crystal's structure or ground state is in some doubt; see the notes after the results.", "values": {"filled_shells": {"Ba 5p": {"electrons_per_atom": 5.9, "centre_eV": -11.55, "lower_mark_eV": -11.6, "upper_mark_eV": -10.6}, "Fe 3d": {"electrons_per_atom": 6.1, "centre_eV": -3.21, "lower_mark_eV": -5.7, "upper_mark_eV": -0.1}, "Si 3p": {"electrons_per_atom": 0.9, "centre_eV": -6.35, "lower_mark_eV": -9.2, "upper_mark_eV": -3.2}, "O 2p": {"electrons_per_atom": 5.2, "centre_eV": -4.35, "lower_mark_eV": -8.5, "upper_mark_eV": -2.1}}, "shares_within_0.3_eV_of_the_valence_band_top_percent": {"Fe 3d": 75, "O 2p": 13, "Si 3p": 1, "Ba 5d": 1, "the rest": 11}, "shares_within_0.3_eV_of_the_conduction_band_bottom_percent": {"Fe 3d": 89, "O 2p": 4, "Si 3p": 1, "Ba 5d": 1, "the rest": 6}, "shares_of_the_highest_filled_state_percent": {"Fe 3d": 84, "O 2p": 4, "the rest": 11}, "shares_of_the_lowest_empty_state_percent": {"Si 3p": 3, "Fe 3d": 2, "O 2p": 2, "the rest": 94}, "other_spins_edge_below_the_valence_band_top_eV": 0.28, "other_spins_edge_above_the_conduction_band_bottom_eV": 0.27, "top_and_bottom_have_opposite_spins": true}, "structure": {"origin_choice": 2, "cell": {"a": 7.553, "c": 16.181}, "sites": [["Ba", "4b", 0.75, 0.25, 0], ["Fe", "4c", 0.25, 0.25, 0.0926], ["Si", "16g", 0.0174, 0.0666, 0.3456], ["O", "8f", 0.529, 0.471, 0.25], ["O", "16g", 0.0035, 0.2204, 0.863], ["O", "16g", 0.0236, 0.1134, 0.0902]], "relaxed_in": "r²SCAN+U (U = 2.5 eV on Fe)", "starting_structure": "a measured one from the Crystallography Open Database"}, "ground_state": {"method": "r²SCAN+U", "program": "our DFT code", "energy_above_hull_meV_per_atom": 0, "magnetic_order": "ferromagnetic", "kind_of_order_is_decided_in_this_method": false}, "notes_on_the_results": {"notes": ["The highest energy at which Ba 5p holds most of the states is −11.46 eV, and the next band begins 0.45 eV above that.", "The remaining notes are on the crystal's structure and ground state.", "The magnetic order is undecided, since the lowest states are too close to rank with confidence.", "The gap depends on the order: in r²SCAN+U and on the same k-points, another state, with opposed spins and no net moment, has a gap that is 0.17 eV wider.", "The electrons with a U may settle in several states, and this is the lowest that a search found in this cell."]}, "run_times": {"this_property": ["Our DFT code, r²SCAN+U single point with density of states, 2 runs (64 atoms, 48 k-points, 256-point k-mesh for the density of states, spin-polarised): 7.5 to 8.8 min each on 16 vCPUs (AMD EPYC).", "Of these, the runs added for the analysis of the shells (methods run: r²SCAN+U) used 2.0 vCPU-hours.", "Of these, the runs added for the analysis of the band edges (methods run: r²SCAN+U) used 2.3 vCPU-hours.", "A calculation may also rest on runs that weren't added for it."]}}